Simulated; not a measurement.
{"formula": "Mg2Zr2Rh3", "space_group": "R-3m", "property": "plasma frequency and Fermi velocity", "method": {"name": "r²SCAN", "program": "The DFT code and BoltzTraP2 26.3.1", "known_error": "In our tests on 28 metals, its plasma frequencies missed the measured ones by 13% in the median and were mostly too high, most of all in the magnets Fe and FeSn, at 1.7 and 2.6 times the measured."}, "notes": ["BoltzTraP2 interpolated the bands from 512 irreducible k-points. The sums over the Fermi surface are at 300 K, without spin–orbit coupling. The plasma frequency is Drude's, unscreened. All electrons are taken to have one mean free path λ, which isn't calculated. Correlations that make electrons heavier are left out."], "values": {"plasma_frequency_eV": 4.02, "rms_fermi_velocity_1e5_m_per_s": 4.71, "resistivity_times_mean_free_path_1e-16_ohm_m2": 15.1, "lowest_plasma_frequency_eV": 3.19, "highest_plasma_frequency_eV": 4.38, "resistivity_times_mean_free_path_along_best_axis_1e-16_ohm_m2": 12.9, "resistivity_times_mean_free_path_along_worst_axis_1e-16_ohm_m2": 22.5}, "structure": {"cell": {"a": 4.565, "c": 21.322}, "sites": [["Mg", "6c", 0, 0, 0.1318], ["Zr", "6c", 0, 0, 0.3833], ["Rh", "3a", 0, 0, 0], ["Rh", "6c", 0, 0, 0.2586]], "relaxed_in": "r²SCAN", "starting_structure": "a calculated one from the Alexandria database"}, "ground_state": {"method": "r²SCAN", "program": "dft", "energy_above_hull_meV_per_atom": 41, "magnetic_order": "none"}, "notes_on_the_results": {"notes": ["The plasma frequency is 4.38 eV in the ab plane and 3.19 along c, with a root mean square of 4.02. On their own k-mesh, these sums have 0.51 states per eV and atom at the Fermi level.", "The resistivity times λ is 12.9 × 10⁻¹⁶ Ω m² in the ab plane and 22.5 along c, with a harmonic mean of 15.1."]}, "run_times": {"this_property": ["r²SCAN single point with band energies, 2 runs (7 atoms, 392 k-points): 15 s (bands at 80 k-points) and 22 s (bands at 196 k-points) on 4 vCPUs (AMD EPYC).", "r²SCAN single point with band energies, 3 runs (7 atoms, 392 k-points): from 10 s to 15 s (both of those: bands at 320 k-points) on 16 vCPUs (AMD EPYC), summing to 38 s.", "BoltzTraP2, band interpolation and Boltzmann transport, 3 runs (7 atoms, 3 bands): from 3 s (80 irreducible k-points) to 4 s (512 irreducible k-points) on 4 vCPUs (AMD EPYC), summing to 10 s.", "Together these used 13 vCPU-minutes."]}}